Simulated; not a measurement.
{"formula": "Ba4OBr6", "space_group": "P6_3mc", "property": "lattice thermal conductivity", "of": {"temperature_K": 600}, "method": {"name": "the phonons' Boltzmann equation with three-phonon, four-phonon and isotope scattering, and wave-like tunnelling between branches, on forces from r²SCAN+rVV10", "program": "The DFT code, phono3py 4.13 and FourPhonon 1.3, with our own scripts for the force constants", "known_error": "In our tests near 300 K, some in PBEsol, crystals that were too anharmonic for this method or had imaginary modes came out at 0.3 to 4 times the measured value."}, "notes": ["The crystal is taken as perfectly ordered, and any mixing of its elements on one kind of site, as in a solid solution, would usually lower the conductivity, and greatly if their masses differ widely.", "An element's sites are numbered in the order in which the structure lists them.", "Wavevectors q are in the reciprocal axes of the conventional cell.", "The remaining notes are on the crystal's structure and ground state.", "The gap of a halide in r²SCAN+rVV10 is typically 25 to 35% too narrow, by our tests."], "caution": "Some of these results are doubtful; see the notes after them.", "structure": {"cell": {"a": 10.326, "c": 7.861}, "sites": [["Ba", "2b", "1/3", "2/3", 0], ["Ba", "6c", 0.1989, 0.8011, 0.4179], ["O", "2b", "1/3", "2/3", 0.3189], ["Br", "6c", 0.1413, 0.8587, 0.0228], ["Br", "6c", 0.4703, 0.5297, 0.7106]], "relaxed_in": "r²SCAN+rVV10", "starting_structure": "a calculated one from the Materials Project"}, "values": {"conductivity_W_per_m_K": null}, "ground_state": {"method": "r²SCAN+rVV10", "program": "dft", "energy_above_hull_meV_per_atom": 0, "magnetic_order": "none"}, "notes_on_the_results": {"notes": ["The conductivity isn't settled, since in displacements as large as thermal motion's at 600 K the cubic forces are 30.5% of the harmonic ones, and we trust force constants of the lattice at rest only up to 30%. Its phonons' widths are on average 6.6% of their frequencies. The fitted force constants give no imaginary phonon.", "The solution itself came to 0.45 W/(m K), as a mean over directions. That and the figures below may be far off, and count as no values. In our tests, crystals that were too anharmonic mostly came out at 0.4 to 0.9 times their measured conductivities, but CuI at 4 times. The force constants were fitted to the forces in 64 randomly displaced supercells, with Born charges found by perturbation theory with r²SCAN.", "By direction, the solution came to 0.47 W/(m K) in the plane of a and b, and 0.41 along c.", "The heat capacity is 1.24 MJ/(m³ K). In displacements as large as classical thermal motion's, the cubic forces are 30% of the harmonic ones. The strongest bonds set that figure, which says little of a loosely held atom. Over all the modes, most of which carry little heat, the phonons' widths are on average 6.6% of their frequencies, and would be 4.0% without four-phonon scattering. Four-phonon collisions make 19% of the scattering of those that carry the heat.", "Half of the heat is carried by phonons below 24 cm⁻¹, and nine tenths below 93, in a spectrum that reaches 347 and whose widest gap runs from 159 to 301. Half is carried by free paths of over 7.6 nm, in modes that hold 0.65% of the heat capacity. Half is carried by phonons that are faster than 1.4 km/s, and half by those that live longer than 4.9 ps. These medians follow whichever modes still carry the heat, so more scattering can raise them.", "By frequency, in steps of 20 cm⁻¹ from zero, the shares of the heat are 43, 31, 8, 5, 3, 3 and 2%, with 5% above 140. By branch, counted from the lowest at each wavevector, the first 6 carry 23, 20, 26, 3, 2 and 2%, and the other 60 together 23%.", "These are the 8 modes with the largest shares of the heat on this mesh of 343 wavevectors, each with its number of equivalent wavevectors, its frequency, speed and lifetime, and their joint share: branch 3 at q = (1/7, 0, 0), ×6, 17 cm⁻¹, 3.2 km/s, 13 ps, 8.6%; branch 3 at q = (1/7, 0, 1/7), ×12, 24 cm⁻¹, 2.7 km/s, 6.3 ps, 6.0%; branch 1 at q = (1/7, 0, 1/7), ×12, 12 cm⁻¹, 1.5 km/s, 18 ps, 5.2%; branch 1 at q = (1/7, 0, 0), ×6, 8 cm⁻¹, 1.5 km/s, 28 ps, 4.4%; branch 3 at q = (0, 0, 1/7), ×2, 17 cm⁻¹, 2.8 km/s, 17 ps, 3.9%; branch 2 at q = (1/7, 0, 1/7), ×12, 13 cm⁻¹, 1.5 km/s, 12 ps, 3.4%; branch 2 at q = (1/7, 0, 0), ×6, 9 cm⁻¹, 1.6 km/s, 19 ps, 3.3%; branch 1 at q = (1/7, 1/7, 1/7), ×12, 17 cm⁻¹, 1.4 km/s, 9.0 ps, 1.8%. The modes nearest Γ also stand for the longer waves that the mesh misses, so their shares, and those of the lowest frequencies, depend on the mesh. The four-phonon rates are sampled at random, so the lifetime and share of a mode that is scattered mostly that way can be far off.", "It would be 20% higher without four-phonon scattering, the same with one isotope of each element, and the same by relaxation times. Tunnelling between modes gives 44% of it, or 0.20 W/(m K), which is left out of the shares of the heat above. Our own correction for the longest sound waves, which phono3py's mesh samples poorly, gives 9% of the conductivity. In grains of 100 nm, whose walls scatter every phonon, it is 0.41 W/(m K), or 91% as much. That includes 0.20 W/(m K) of tunnelling, which was calculated again with the walls' scattering added to the modes' widths. Of the heat in those grains, tunnelling aside, half is carried below 25 cm⁻¹ and nine tenths below 103, and the lowest three branches carry 65%. With tunnelling, the conductivity within such a grain is 0.43 W/(m K) along a, 0.43 along b and 0.37 along c. Tunnelling isn't calculated again for the mean values without four-phonon scattering and with one isotope of each element, but is held at 0.20 W/(m K).", "By the fitted force constants, the lowest optical mode at Γ is 40 cm⁻¹, moving the atoms mostly perpendicular to c, with 54% of its kinetic energy on Ba (45% on Ba1) and 46% on Br (27% on Br1 and 19% on Br2); and the lowest mode of the waves that double the cell, at M, is 24 cm⁻¹, moving the atoms mostly along c, with 53% of its kinetic energy on Ba (37% on Ba2 and 15% on Ba1) and 46% on Br (23% on Br1 and 23% on Br2). Under 40 cm⁻¹ the fit can be off by tens of cm⁻¹, and can hide a weak instability. A mode can be low because its atoms are heavy, so these shares needn't show which atom is held most loosely.", "At 600 K its phonons are strongly damped. Heat then also shifts their frequencies, which is left out, and can change the value by a third or more.", "A separate calculation of its harmonic spectrum, by frozen waves, found no imaginary mode at its own wavevectors."]}, "run_times": {"this_property": ["Drawing of randomly displaced supercells: 1 s on 4 vCPUs (AMD EPYC).", "r²SCAN+rVV10 single point, 68 runs: from 10 s (66 atoms, 2 k-points) to 43 s (110 atoms, 4 k-points) on 16 vCPUs (AMD EPYC), summing to 20 min.", "r²SCAN DFPT permittivity and Born charges with their ground state (22 atoms, 3×3×3 k-mesh, further k-points of its own for the field's response): 23 s on 16 vCPUs (AMD EPYC).", "phono3py and FourPhonon, phonon Boltzmann transport with three-phonon scattering and randomly sampled four-phonon processes, after a fit of force constants to given forces (22 atoms, 343 three-phonon q-points): 3.1 min on 16 vCPUs (Intel Xeon).", "Together these used 6.3 vCPU-hours."]}}